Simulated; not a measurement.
{"formula": "BaCu3O4", "space_group": "Cmmm", "property": "surface energy and band edges", "of": {"face": "(0 2 1)", "terminations": ["Cu, with 2 O at 0.82 Å beneath it as cut", "2 O, with BaCu2 at 0.78 Å beneath it as cut"]}, "method": {"name": "r²SCAN on a slab", "program": "dft"}, "notes": ["The cut breaks 10.7 Ba–O (2.81 Å) and 5.4 Cu–O (1.94 Å) bonds per nm², for the two new faces together.", "The slab's two sides differ, so its energy and stress are their means, and any pair of numbers is in the order of the terminations.", "The slab is bare and stoichiometric. A learned potential (PET-OMat) chose its cut.", "The remaining notes are on the crystal's structure and ground state.", "r²SCAN can choose the wrong magnetic order, or give one to a crystal that really has none."], "caution": "Some of these results are doubtful; see the notes after them.", "structure": {"cell": {"a": 5.508, "b": 10.973, "c": 3.955}, "sites": [["Ba", "2a", 0, 0, 0], ["Cu", "2c", 0.5, 0, 0.5], ["Cu", "4j", 0, 0.2472, 0.5], ["O", "8q", 0.2425, 0.3721, 0.5]], "relaxed_in": "r²SCAN", "starting_structure": "a calculated one from the Materials Project", "slab": {"atoms": 96, "thickness_A": 19.3, "surface_cell": {"a": 5.51, "b": 13.53, "gamma": 90.0}}}, "values": {"mean_surface_energy_J_per_m2": null, "ionisation_energy_eV": null, "electron_affinity_eV": null}, "ground_state": {"method": "r²SCAN", "program": "dft", "energy_above_hull_meV_per_atom": 11, "magnetic_order": "antiferromagnetic"}, "notes_on_the_results": {"notes": ["As cut, the slab has an electric field inside, from a polar cut or from charge that passes between its sides, and it wasn't relaxed. Another termination of this face needn't have one. Such a field tilts a slab's levels, and makes its energy depend on its thickness. So its figures are unreliable, and none is given as a value.", "The remaining notes are on the crystal's structure and ground state.", "Learned potentials relaxed some other structures of this formula and put them higher, and DFT didn't calculate them, so one may still be lower.", "Without a U, the gap in r²SCAN of a compound with moments on an open d shell can be several times too narrow."], "on_the_method": {"known_error": "None applies, since it gives no value."}}, "run_times": {"this_property": ["The learned potential PET-OMat, first guess at the structure, which DFT may not use (16 atoms): 13 s on 4 vCPUs (AMD EPYC).", "The learned potential PET-OMat, screening and relaxations of candidate slabs, 4 runs: from 59 s (at most 96 atoms, 1 face) to 9.0 min (at most 96 atoms, 13 faces) on 16 vCPUs, summing to 15 min.", "r²SCAN relaxation in a fixed cell, 7 runs (spin-polarised, cell with vacuum): from 9.4 min (64 atoms, 8 k-points, 5 steps) to 3.1 h (96 atoms, 21 k-points, 5 steps) on 16 vCPUs, summing to 6.3 h.", "r²SCAN single point, 13 runs (spin-polarised): from 19 s (16 atoms, 165 k-points) to 93 min (64 atoms, 40 k-points, cell with vacuum) on 16 vCPUs, summing to 3.2 h.", "r²SCAN single point, 2 runs (96 atoms, 40 k-points, spin-polarised, cell with vacuum): 41 to 52 min each on 32 vCPUs.", "r²SCAN single point with band energies, 2 runs (96 atoms, 15 k-points, bands at 17 k-points, spin-polarised, cell with vacuum): 15 to 58 min each on 16 vCPUs (AMD EPYC).", "r²SCAN single point with band energies, 2 runs (16 atoms, bands at 1 k-point, spin-polarised): 14 s (45 k-points) and 23 s (108 k-points) on 4 vCPUs (AMD EPYC).", "HSE06 single point with band energies (16 atoms, 45 k-points, bands at 9 k-points, spin-polarised): 6.8 min on 16 vCPUs (AMD EPYC).", "HSE06 single point, 2 runs (64 atoms, 6 k-points, spin-polarised, cell with vacuum): 94 min to 1.8 h each on 32 vCPUs (Intel Xeon).", "HSE06 single point, unfinished (64 atoms, 8 k-points, spin-polarised, cell with vacuum): 5.0 h on 32 vCPUs (AMD EPYC).", "Together these used 497 vCPU-hours.", "These runs were for 4 cuts of its faces together."]}}